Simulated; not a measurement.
{"property": "how strain changes a hop's barrier", "host": "orthorhombic Si2N2O", "formula": "Si2N2O", "defect": "an interstitial Mn", "symbol": "Mn_i", "method": "Plane-wave PAW DFT, in a supercell of 160 sites with one k-point away from Γ, Gaussian smearing of 0.01 eV and no symmetry, at 0 K and without vibrations, dispersion or spin–orbit coupling. The starts are the lowest form and the highest saddle of the lowest path for long-range travel that a search with elastic bands had found in r²SCAN, without strain and with an older build. r²SCAN relaxed the atoms to 0.005 eV/Å without strain, and to 0.01 at each strain of the series. The saddle, to twice those forces, came from a minimum-mode search that tested its curvature and order once but not its ends, and was mostly followed by relaxations across that mode and our own Newton steps along it. HSE06 and PBEsol each moved the atoms again, without strain. Each method has its own lattice and elastic constants, and its cutoff's middle is 570 eV in r²SCAN, 510 eV in HSE06 and 510 eV in PBEsol. Each relaxed cell was searched for lower electronic states, with an open shell's net spin held. A strained one starts from the unstrained structure and magnetic order, so another form may come lower under strain. Dipoles come from the stress less the perfect supercell's, averaged over the defect's own symmetry. Charged formation energies have Kumagai and Oba's correction, with r²SCAN's static permittivity and its slope in the strain. Their dipoles take the band edge's own slope, in place of the program's estimated offset. A barrier is a plain difference of energies.", "known_error": "This kind missed its check against measurements. The main methods missed five measured migration volumes, all small, by 93% of their mean size on average. Only one was in a host with a gap, germanium, where r²SCAN has the right sign but over twice the size. No saddle's anisotropy was checked. A migration volume can depend on the supercell's size, mostly in oxides and Ge. In r²SCAN a larger supercell changed 13 of 77 migration volumes by over 10% and 0.5 Å³, with a median of 19% among those. Ten of them were among the 32 in oxides, and two among the five in Ge.", "definitions": "Strain and stress are positive in tension. The conventional cell's a lies along x and its b in the plane of x and y, and tensors are listed as xx, yy, zz, yz, xz and xy. The elastic dipole is minus the formation energy's slope in the strain, with the atoms' chemical potentials fixed. The relaxation volume is that energy's slope in the pressure, where 1 Å³ is 6.24 meV/GPa. It's the crystal's change of volume at a fixed number of sites. An atom's listed neighbours are only its nearest, and may leave out bonds that are over about a tenth longer. A charged defect's values depend on where its electrons go, and have the Fermi level tied to the valence band's top unless they name the conduction band. Where a strain splits either edge, dipoles and slopes take its mean. The barrier is the saddle's energy over the lowest form's, which needn't lie beside it, and leaves out the defect's formation. The migration dipole is the saddle's less the mean over the lowest form's orientations, and a positive migration volume means that pressure raises the barrier. Under biaxial strain the crystal is a film on the named plane with a free face, and under uniaxial stress a bar along the named direction with free sides, both by linear elasticity.", "notes": ["This charge needn't be the stable one at a given Fermi level.", "Without strain, one such path runs only along one line, or any equivalent one, and the search found none as low that spreads further.", "All the methods share a supercell and k-point that needn't have the host's symmetry. Where an unpaired electron has nearly equal orbitals to choose from, that can pick one or turn the dipole."], "host_crystal": {"space_group": "Cmc2_1", "a_b_c_Å": {"r²SCAN": [8.885, 5.501, 4.856], "HSE06": [8.887, 5.506, 4.857], "PBEsol": [8.92, 5.517, 4.864]}, "volume_per_atom_Å3": {"r²SCAN": 11.87, "HSE06": 11.88, "PBEsol": 11.97}, "bulk_modulus_GPa": {"r²SCAN": 134, "HSE06": 143, "PBEsol": 123}, "elastic_constants_in_r²SCAN_GPa": {"C11": 322, "C12": 78, "C13": 51, "C22": 245, "C23": 31, "C33": 338, "C44": 144, "C55": 64, "C66": 79}, "band_gap_eV": {"r²SCAN": 5.63, "HSE06": 6.59, "PBEsol": 4.95}, "gap_under_pressure_meV_per_GPa": {"r²SCAN": 66.4, "HSE06": 57.8, "PBEsol": 64.8}}, "lowest_form": {"charge": 2, "net_spin_μB": 5, "structure_in_r²SCAN": {"point_group_within_0.04_Å": "m", "in_words": "One Mn lies between the sites, with 2 O at 2.17 to 2.30 Å, 2 N at 2.29 Å and 1 O at 2.47 Å. The largest moments, in μB, are 4.56 on Mn.", "nearest_atoms_Å": ["Mn 0.00 0.00 0.00", "O 0.00 2.17 -0.01", "N 1.85 -1.25 -0.54", "N -1.85 -1.25 -0.53", "O 0.00 -0.80 2.16", "O 0.00 -0.74 -2.36"]}, "Bader_charges_and_volumes_in_r²SCAN": "Mn +1.47 e and 11.4 Å³; the perfect host's N -2.41 e and 17.5 Å³; the perfect host's O -1.70 e and 17.9 Å³; the perfect host's Si +3.26 e and 3.0 Å³", "elastic_dipole_eV": {"r²SCAN": [-10.0, -7.4, -8.2, 0.9, 0.0, 0.0], "HSE06": [-9.3, -6.3, -8.0, 0.9, 0.0, 0.0], "PBEsol": [-11.5, -8.9, -8.9, 0.9, 0.0, 0.0]}, "relaxation_volume_Å3": {"r²SCAN": -10.0, "HSE06": -8.6, "PBEsol": -12.4}, "relaxation_volume_with_the_Fermi_level_at_the_conduction_band_Å3": {"r²SCAN": 11.3, "HSE06": 10.0, "PBEsol": 8.3}}, "saddle": {"charge": 2, "net_spin_μB": 5, "structure_in_r²SCAN": {"point_group_within_0.04_Å": "m", "in_words": "One Mn lies between the sites, with 2 O at 2.00 to 2.02 Å. The largest moments, in μB, are 4.55 on Mn.", "nearest_atoms_Å": ["Mn 0.00 0.00 0.00", "O 0.00 1.56 1.24", "O 0.00 -1.65 -1.18"]}, "Bader_charges_and_volumes_in_r²SCAN": "Mn +1.45 e and 12.9 Å³", "elastic_dipole_eV": {"r²SCAN": [-7.9, 3.7, -1.1, 3.1, 0.0, 0.0], "HSE06": [-7.5, 4.9, -0.6, 3.0, 0.0, 0.0], "PBEsol": [-9.0, 2.0, -1.8, 2.6, 0.0, 0.0]}, "relaxation_volume_Å3": {"r²SCAN": -1.0, "HSE06": -0.1, "PBEsol": -2.8}, "relaxation_volume_with_the_Fermi_level_at_the_conduction_band_Å3": {"r²SCAN": 20.3, "HSE06": 18.4, "PBEsol": 18.0}}, "hop": {"largest_moves_between_its_ends": "Mn by (0.0, 1.5, -2.4) Å", "barrier_eV": {"r²SCAN": 0.7, "HSE06": 0.67, "PBEsol": 0.64}, "migration_dipole_eV": {"r²SCAN": [2.1, 11.1, 7.0, 3.1, 0.0, 0.0], "HSE06": [1.8, 11.3, 7.3, 3.0, 0.0, 0.0], "PBEsol": [2.4, 10.8, 7.1, 2.6, 0.0, 0.0]}, "migration_volume_Å3": {"r²SCAN": 9.0, "HSE06": 8.4, "PBEsol": 9.6}, "slopes_of_the_barrier": {"meV_per_%_of_biaxial_strain": {"(0 0 1)": {"r²SCAN": -115, "HSE06": -110, "PBEsol": -115}}, "meV_per_%_of_strain_under_uniaxial_stress": {"[1 0 0]": {"r²SCAN": 21, "HSE06": 29, "PBEsol": 17}}}, "classical_rates_with_an_assumed_prefactor_of_1e13_per_s": {"at_400_°C": {"log10_of_hops_per_s": {"r²SCAN": 7.8, "HSE06": 8.0, "PBEsol": 8.2}, "factor_at_1_GPa_of_pressure": {"r²SCAN": 0.38, "HSE06": 0.4, "PBEsol": 0.35}, "range_of_the_methods_in_decades": 0.4}}}, "agreement_of_the_methods": "Each of the defect's volumes and slopes has 3 methods. Of the 7 that aren't close to zero, they agree on every sign, and their range is a median 26% of the largest size.", "series_in_r²SCAN": {"hydrostatic_pressure": {"volume_change_%": [-1.5, 0.0, 1.5], "pressure_GPa": [1.95, 0.0, -2.08], "lowest_form": {"mean_distance_from_Mn_to_its_2_nearest_O_Å": [2.206, 2.236, 2.269]}, "saddle": {"mean_distance_from_Mn_to_its_2_nearest_O_Å": [1.998, 2.01, 2.022]}, "barrier_eV": [0.808, 0.697, 0.587]}, "biaxial_strain_on_(0 0 1)": {"strain_%": [-2.0, -1.0, 0.0, 1.0, 2.0], "stress_GPa": [-6.44, -3.37, 0.0, 3.68, 7.53], "volume_change_per_unit_strain": 1.76, "lowest_form": {"mean_distance_from_Mn_to_its_2_nearest_O_Å": [2.179, 2.205, 2.236, 2.266, 2.291]}, "saddle": {"mean_distance_from_Mn_to_its_2_nearest_O_Å": [1.98, 1.996, 2.01, 2.022, 2.033]}, "barrier_eV": [0.934, 0.814, 0.697, 0.588, 0.493]}, "uniaxial_stress_along_[1 0 0]": {"strain_%": [-1.0, 0.0, 1.0], "stress_GPa": [-2.91, 0.0, 2.94], "volume_change_per_unit_strain": 0.57, "lowest_form": {"mean_distance_from_Mn_to_its_2_nearest_O_Å": [2.233, 2.236, 2.239]}, "saddle": {"mean_distance_from_Mn_to_its_2_nearest_O_Å": [2.013, 2.01, 2.007]}, "barrier_eV": [0.677, 0.697, 0.719]}}, "run_times": ["r²SCAN relaxation and search for lower states of the perfect supercell, in the DFT code (160 atoms): 101 s on 8 vCPUs (AMD EPYC).", "r²SCAN relaxation and search for lower states, in the DFT code (161 atoms): 598 s on 8 vCPUs (Intel Xeon).", "r²SCAN relaxations and searches for lower states under strain of the perfect supercell, in the DFT code, 3 runs (160 atoms): 156 to 574 s each on 8 vCPUs (AMD EPYC).", "r²SCAN relaxations and searches for lower states under strain, in the DFT code (161 atoms): 1,785 s on 8 vCPUs (Intel Xeon).", "r²SCAN saddle search and search for lower states, in the DFT code (161 atoms): 1,254 s on 8 vCPUs (Intel Xeon).", "r²SCAN saddle searches and searches for lower states under strain, in the DFT code (161 atoms): 3,208 s on 8 vCPUs (Intel Xeon).", "HSE06 relaxation and search for lower states of the perfect supercell, in the DFT code (160 atoms): 24 s on one H200.", "HSE06 relaxation and search for lower states, in the DFT code (161 atoms): 28 s on one H100.", "HSE06 saddle search and search for lower states, in the DFT code (161 atoms): 25 s on one H100.", "PBEsol relaxation and search for lower states of the perfect supercell, in the DFT code (160 atoms): 53 s on 8 vCPUs (AMD EPYC).", "PBEsol relaxation and search for lower states, in the DFT code (161 atoms): 134 s on 8 vCPUs (Intel Xeon).", "PBEsol saddle search and search for lower states, in the DFT code (161 atoms): 143 s on 8 vCPUs (AMD EPYC)."]}